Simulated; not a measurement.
{"formula": "NiRh4", "space_group": "R-3m", "property": "magnetic moments under pressure", "method": {"name": "r²SCAN, from cells of slightly less and more volume with the shape and atoms relaxed, at 0 K", "program": "dft", "known_error": "In our tests of r²SCAN on three strongly magnetic metals, the net moment's fall with pressure was within 12% of the measured one in two of them, but three times too small in YFe₂, and in 29 crystals whose d ln m/d ln V was 1 or more, another meta-GGA found no magnetic order in half, and typically differed by a factor of two in the rest."}, "notes": ["The remaining notes are on the crystal's structure and ground state.", "r²SCAN can give a metal moments that are too large, or that the real one lacks, and can choose the wrong order."], "caution": "The crystal's structure or ground state is in some doubt; see the notes after the results.", "structure": {"cell": {"a": 2.667, "c": 32.19}, "sites": [["Ni", "3a", 0, 0, 0], ["Rh", "6c", 0, 0, 0.2007], ["Rh", "6c", 0, 0, 0.3972]], "relaxed_in": "r²SCAN", "starting_structure": "a calculated one from the Alexandria database"}, "values": {"log_moment_slope_with_log_volume": 2.37, "hydrostatic_bulk_modulus_GPa": 261}, "ground_state": {"method": "r²SCAN", "program": "dft", "energy_above_hull_meV_per_atom": 30, "magnetic_order": "ferromagnetic", "kind_of_order_is_decided_in_this_method": false}, "notes_on_the_results": {"notes": ["With 2% less and more volume (steps of 0.02 in ln V), and the shape and atoms relaxed, in the same magnetic order, the pressure changes by +5.49 and −4.95 GPa, which is a bulk modulus of 261 GPa. Each 1% of volume changes a by 0.33% and c by 0.35%.", "The integral of the spin density's size, which is 0.34 μB per atom, changes by −4.76% when squeezed and by +4.73% when stretched, so d ln m/d ln V is 2.37. The net moment changes by −0.046 and +0.046 μB per formula unit.", "The remaining notes are on the crystal's structure and ground state.", "The magnetic order is undecided, since the lowest states are too close to rank with confidence."]}, "run_times": {"this_property": ["r²SCAN relaxation in a fixed cell, 5 runs (5 atoms, 1,568 k-points, spin-polarised): from 7 s (1 step) to 37 s (3 steps) on 16 vCPUs, summing to 2.1 min."]}}